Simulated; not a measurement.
{"formula": "Ba4ZrO6", "space_group": "R-3c", "property": "dielectric response", "method": {"name": "r²SCAN perturbation theory, at 0 K", "program": "dft", "known_error": "In our tests against measurements, in r²SCAN, electronic permittivities under 5, in transition metals' compounds, were typically 10% off (4 crystals), and static ones from 20 to 40 were 16% off (20, mostly measured at room temperature)."}, "notes": ["The indices and the reflectance, at normal incidence, hold well below the gap and above the vibrations, and the polarisability is by Clausius and Mossotti's relation. A single permittivity is a mean over directions, and the single index and the reflectance follow from the mean electronic permittivity. The principal indices are listed lowest first, and the birefringence is their spread.", "Tensors have x along a and y in the plane of a and b, and a Born tensor is that of the atom at its site's listed position, with a row for each direction of the field. An element's sites are numbered in the structure's order.", "The listed frequencies are harmonic, at Γ and transverse, with each degenerate set given once. Stability away from Γ wasn't calculated.", "The remaining notes are on the crystal's structure and ground state.", "The gap in r²SCAN is typically 20 to 30% too narrow, by our tests."], "caution": "Some of these results are doubtful; see the notes after them.", "structure": {"cell": {"a": 10.412, "c": 12.926}, "sites": [["Ba", "6a", 0, 0, 0.25], ["Ba", "18e", 0.3611, 0, 0.25], ["Zr", "6b", 0, 0, 0], ["O", "36f", 0.0234, 0.1772, 0.4036]], "relaxed_in": "r²SCAN", "starting_structure": "a calculated one from the Materials Project"}, "values": {"static_permittivity": 26.0, "electronic_permittivity": 4.06, "ionic_permittivity": 21.9, "refractive_index": 2.01, "principal_refractive_indices": [1.997, 1.997, 2.05], "birefringence": 0.053, "reflectance_below_the_gap": 0.113, "electronic_polarisability_Å3_per_formula_unit": 24.4, "static_permittivity_tensor": [[26.2, 0, 0], [0, 26.2, 0], [0, 0, 25.5]], "electronic_permittivity_tensor": [[3.99, 0, 0], [0, 3.99, 0], [0, 0, 4.2]], "born_charges_e": [{"site": "Ba1", "mean": 2.73, "tensor": [[2.03, 0, 0], [0, 2.03, 0], [0, 0, 4.13]]}, {"site": "Ba2", "mean": 2.68, "tensor": [[2.53, 0, 0], [0, 3.03, 0.45], [0, 0.37, 2.49]]}, {"site": "Zr", "mean": 5.01, "tensor": [[4.84, -0.04, 0], [0.04, 4.84, 0], [0, 0, 5.35]]}, {"site": "O", "mean": -2.63, "tensor": [[-2.25, 0.34, -0.25], [0.33, -2.81, 0.44], [-0.19, 0.39, -2.83]]}], "infrared_active_frequencies_cm-1": [66, 73, 76, 96, 110, 137, 155, 176, 196, 243, 269, 288, 295, 316, 347, 350, 424], "permittivity_that_each_adds": [1.18, 0.25, 0.34, 0.36, 0.2, 9.74, 0.1, 1.43, 3.88, 0.5, 0.05, 0.86, 2.69, 0.0, 0.03, 0.21, 0.1], "other_optical_frequencies_cm-1": [47, 76, 78, 78, 103, 111, 122, 128, 148, 176, 186, 188, 209, 225, 230, 322, 323, 354, 365, 403, 417, 433, 435, 565, 572], "highest_polar_longitudinal_frequency_cm-1": 520}, "ground_state": {"method": "r²SCAN", "program": "dft", "energy_above_hull_meV_per_atom": 53, "magnetic_order": "none"}, "notes_on_the_results": {"notes": ["The k-mesh may be coarse for the vibrations. It wasn't refined further, since a small error in their forces would change the static permittivity by under 4%.", "Of the 21.9 that the ions add to the mean permittivity, 9.74 comes from the vibration at 137 cm⁻¹ (kinetic energy 51% O, 30% Ba and 19% Zr), 3.88 from that at 196 cm⁻¹ (69% O and 28% Ba) and 2.69 from that at 295 cm⁻¹ (66% O and 30% Zr). The lowest vibration that adds 0.1 or more is at 66 cm⁻¹ (83% Ba and 13% Zr), and adds 1.18. The polar vibrations' mean frequency, weighted by what each adds and taken over inverse squares, is 138 cm⁻¹.", "The lowest optical vibration's kinetic energy is 90% Ba, and the highest one's 100% O.", "The structure's symmetry forbids piezoelectricity."]}, "run_times": {"this_property": ["r²SCAN DFPT Γ-point phonons, permittivity and Born charges with their ground state (22 atoms, 3×3×3 k-mesh, further k-points of its own for the field's response): 30 s on 16 vCPUs (AMD EPYC)."]}}